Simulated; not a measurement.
{"material": "Cr(110) on NiSi(111) (MnP structure)", "family": "metal films on ceramics with which they would react", "design": {"metal": "Cr(110)", "substrate": "NiSi(111)"}, "interface": "Cr(110) on NiSi(111) (MnP structure)", "metal_structure": "bcc", "model": "A clean film on a clean face, at 0 K. It is strained to a common cell with at least six of its atoms to a layer, and never to a smaller one or a multiple of that, even where the two lattices match, so it usually meets the face at many different sites. The work of adhesion is the work to part them, or twice the metal's surface energy if that is less. The contact angle follows from it by the Young–Dupré equation.", "method": "r²SCAN+rVV10 with PAW at 450 eV, in our DFT code. The learned potential PET-MAD searched for the face's reconstruction and the film's placing, and DFT relaxed the lowest that it found, with the ceramic's lower half held and the film's outer layers rigid. There is no dipole correction. Each material's crystal and surface energy, and an insulator's band edges, were calculated once beforehand, and aren't among this design's timed runs.", "check_against_measurements": {"summary": "This method failed its check. On 45 pairs that would react, changes in the work of adhesion were 1.3 J/m² from those of liquid drops, mostly read at second hand, where 0.45 was allowed and predicting none gives 0.94. Under half of the large changes had the right sign. The drops' works were divided by 0.78, for temperature. A real drop lies on the products of its reaction, while this film lies on the unreacted crystal. The angle was not scored, and the height and any barrier are unchecked.", "properties": {}}, "warnings": ["This method makes chromium far too magnetic, with 2.4 to 2.8 μB inside test films and a lattice constant of 2.945 Å in our DFT code, and 2.7 μB and 2.950 Å for the crystal in VASP, against a measured 0.62 μB and 2.884 Å (as quoted by Harris-Lee et al. 2021, arXiv:2103.02532). Held nonmagnetic, in cells of other strains, its surface energy was a quarter higher, and its work to part about 0.1 J/m² higher on three oxides and 1.0 higher on one nitride. So its values needn't be real chromium's.", "The pair was screened for reactions by a potential with no spin, which can miss this metal's."], "work_of_adhesion_J_per_m2": 3.94, "work_to_part_J_per_m2": 3.94, "work_to_part_before_sides_relax_J_per_m2": 4.19, "work_to_part_by_PET_MAD_J_per_m2": 4.4, "given_back_as_sides_relax_J_per_m2": {"film": 0.11, "ceramic": 0.14}, "contact_angle_degrees": 75, "metal_surface_energy_J_per_m2": 3.13, "ceramic_surface_energy_mean_of_both_faces_J_per_m2": 2.08, "first_layer_above_highest_ceramic_atom_angstrom": 1.79, "first_layer_to_nearest_ceramic_atom": {"Cr–Ni": {"least_angstrom": 2.32, "mean_angstrom": 2.7, "film_atoms": 12, "film_atoms_near_the_least": 8, "near_means_within_angstrom": 0.35}, "Cr–Si": {"least_angstrom": 2.54, "mean_angstrom": 2.59, "film_atoms": 12, "film_atoms_near_the_least": 12, "near_means_within_angstrom": 0.35}}, "in_the_top_angstrom_of_a_cell_of_the_bare_face": "3 Ni and 4 Si", "area_angstrom2": 75.8, "film_principal_strains": [0.0469, -0.0164], "angle_as_laid_between_film_shortest_in_plane_bond_and_face_shortest_repeat_degrees": 51.9, "k_mesh": [4, 2, 1], "crystals": ["NiSi is indexed in Pnma, with a = 5.106 Å, b = 3.337 Å, c = 5.549 Å, as DFT relaxed it. It started from the Crystallography Open Database's entry 2300558, which PET-MAD relaxed first."], "structure_relaxed_by_PET_MAD": {"cell_angstrom": [[6.1, 0.0, 0.0], [2.45, 12.424, 0.0], [0.0, 0.0, 27.292]], "elements": ["Ni", "Ni", "Si", "Si", "Ni", "Ni", "Si", "Si", "Si", "Si", "Ni", "Ni", "Si", "Si", "Ni", "Ni", "Ni", "Ni", "Si", "Si", "Ni", "Ni", "Si", "Si", "Si", "Si", "Ni", "Ni", "Si", "Si", "Ni", "Ni", "Ni", "Ni", "Si", "Si", "Ni", "Ni", "Si", "Si", "Si", "Si", "Ni", "Ni", "Si", "Si", "Ni", "Ni", "Ni", "Ni", "Si", "Si", "Ni", "Ni", "Si", "Si", "Si", "Si", "Ni", "Ni", "Si", "Si", "Ni", "Ni", "Cr", "Cr", "Cr", "Cr", "Cr", "Cr", "Cr", "Cr", "Cr", "Cr", "Cr", "Cr", "Cr", "Cr", "Cr", "Cr", "Cr", "Cr", "Cr", "Cr", "Cr", "Cr", "Cr", "Cr", "Cr", "Cr", "Cr", "Cr", "Cr", "Cr", "Cr", "Cr", "Cr", "Cr", "Cr", "Cr", "Cr", "Cr", "Cr", "Cr", "Cr", "Cr", "Cr", "Cr", "Cr", "Cr", "Cr", "Cr"], "positions_angstrom": [[2.538, 3.434, 5.5], [6.813, 9.646, 5.5], [6.475, 2.966, 5.784], [4.65, 9.179, 5.784], [4.787, 4.543, 6.157], [2.962, 10.755, 6.157], [6.351, 6.2, 6.136], [4.526, 12.412, 6.136], [2.616, 5.547, 6.048], [6.89, 11.759, 6.048], [6.001, 0.843, 6.418], [4.176, 7.055, 6.418], [4.192, 2.265, 6.472], [2.367, 8.477, 6.472], [1.982, 1.948, 7.347], [6.257, 8.16, 7.347], [1.037, 4.431, 7.529], [5.311, 10.644, 7.529], [4.9, 4.106, 8.31], [3.075, 10.318, 8.31], [3.174, 5.622, 8.47], [7.448, 11.834, 8.47], [0.301, 1.17, 8.656], [4.575, 7.382, 8.656], [2.752, 0.187, 8.691], [7.027, 6.4, 8.691], [4.16, 1.95, 8.837], [2.335, 8.162, 8.837], [2.442, 3.48, 9.061], [6.717, 9.692, 9.061], [6.302, 3.158, 9.784], [4.477, 9.371, 9.784], [5.336, 5.613, 10.07], [3.511, 11.825, 10.07], [3.07, 5.298, 10.79], [7.345, 11.51, 10.79], [3.168, 0.638, 11.082], [1.342, 6.85, 11.082], [4.601, 2.416, 11.126], [2.776, 8.628, 11.126], [0.955, 1.426, 11.074], [5.229, 7.638, 11.074], [2.369, 3.174, 11.385], [6.644, 9.387, 11.385], [6.711, 4.665, 11.602], [4.886, 10.877, 11.602], [4.478, 4.314, 12.382], [2.653, 10.526, 12.382], [5.393, 0.652, 12.392], [3.568, 6.865, 12.392], [3.307, 0.695, 13.502], [1.482, 6.908, 13.502], [1.349, 1.753, 13.273], [5.624, 7.965, 13.273], [2.88, 3.21, 13.876], [7.155, 9.422, 13.876], [5.279, 2.447, 13.873], [3.454, 8.66, 13.873], [6.73, 4.209, 13.841], [4.904, 10.422, 13.841], [5.076, 5.906, 13.976], [3.25, 12.118, 13.976], [2.863, 5.354, 14.108], [7.138, 11.566, 14.108], [2.091, 4.156, 16.017], [5.126, 4.198, 15.858], [5.03, 8.413, 15.815], [4.884, 12.466, 15.739], [1.997, 8.309, 15.83], [7.918, 12.611, 15.997], [0.755, 2.201, 15.815], [3.822, 2.096, 15.83], [3.644, 6.398, 15.997], [3.301, 10.41, 15.858], [6.709, 6.254, 15.739], [6.366, 10.369, 16.017], [2.257, 2.114, 17.768], [5.299, 2.175, 17.8], [5.11, 6.308, 17.772], [4.841, 10.438, 17.77], [2.07, 6.299, 17.775], [7.944, 10.415, 17.768], [6.666, 4.226, 17.77], [3.669, 4.203, 17.768], [3.473, 8.387, 17.8], [3.285, 12.52, 17.772], [6.532, 8.326, 17.768], [6.345, 12.511, 17.775], [2.15, 4.221, 19.709], [5.2, 4.221, 19.709], [5.0, 8.362, 19.709], [4.8, 12.504, 19.709], [1.95, 8.362, 19.709], [7.85, 12.504, 19.709], [0.725, 2.15, 19.709], [3.775, 2.15, 19.709], [3.575, 6.292, 19.709], [3.375, 10.433, 19.709], [6.625, 6.292, 19.709], [6.425, 10.433, 19.709], [2.25, 2.15, 21.792], [5.3, 2.15, 21.792], [5.1, 6.292, 21.792], [4.9, 10.433, 21.792], [2.05, 6.292, 21.792], [7.95, 10.433, 21.792], [6.725, 4.221, 21.792], [3.675, 4.221, 21.792], [3.475, 8.362, 21.792], [3.275, 12.504, 21.792], [6.525, 8.362, 21.792], [6.325, 12.504, 21.792]]}, "structure_relaxed_by_DFT": {"cell_angstrom": [[6.1, 0.0, 0.0], [2.45, 12.424, 0.0], [0.0, 0.0, 27.292]], "elements": ["Ni", "Ni", "Si", "Si", "Ni", "Ni", "Si", "Si", "Si", "Si", "Ni", "Ni", "Si", "Si", "Ni", "Ni", "Ni", "Ni", "Si", "Si", "Ni", "Ni", "Si", "Si", "Si", "Si", "Ni", "Ni", "Si", "Si", "Ni", "Ni", "Ni", "Ni", "Si", "Si", "Ni", "Ni", "Si", "Si", "Si", "Si", "Ni", "Ni", "Si", "Si", "Ni", "Ni", "Ni", "Ni", "Si", "Si", "Ni", "Ni", "Si", "Si", "Si", "Si", "Ni", "Ni", "Si", "Si", "Ni", "Ni", "Cr", "Cr", "Cr", "Cr", "Cr", "Cr", "Cr", "Cr", "Cr", "Cr", "Cr", "Cr", "Cr", "Cr", "Cr", "Cr", "Cr", "Cr", "Cr", "Cr", "Cr", "Cr", "Cr", "Cr", "Cr", "Cr", "Cr", "Cr", "Cr", "Cr", "Cr", "Cr", "Cr", "Cr", "Cr", "Cr", "Cr", "Cr", "Cr", "Cr", "Cr", "Cr", "Cr", "Cr", "Cr", "Cr", "Cr", "Cr"], "positions_angstrom": [[2.538, 3.434, 5.5], [6.813, 9.646, 5.5], [6.475, 2.966, 5.784], [4.65, 9.179, 5.784], [4.787, 4.543, 6.157], [2.962, 10.755, 6.157], [6.351, 6.2, 6.136], [4.526, 12.412, 6.136], [2.616, 5.547, 6.048], [6.89, 11.759, 6.048], [6.001, 0.843, 6.418], [4.176, 7.055, 6.418], [4.192, 2.265, 6.472], [2.367, 8.477, 6.472], [1.982, 1.948, 7.347], [6.257, 8.16, 7.347], [1.037, 4.431, 7.529], [5.311, 10.644, 7.529], [4.9, 4.106, 8.31], [3.075, 10.318, 8.31], [3.174, 5.622, 8.47], [7.448, 11.834, 8.47], [0.301, 1.17, 8.656], [4.575, 7.382, 8.656], [2.752, 0.187, 8.691], [7.027, 6.4, 8.691], [4.16, 1.95, 8.837], [2.335, 8.162, 8.837], [2.442, 3.48, 9.061], [6.717, 9.692, 9.061], [6.302, 3.158, 9.784], [4.477, 9.371, 9.784], [5.329, 5.618, 10.071], [3.503, 11.83, 10.071], [3.074, 5.309, 10.776], [7.349, 11.522, 10.776], [3.176, 0.631, 10.984], [1.351, 6.844, 10.984], [4.587, 2.428, 11.137], [2.762, 8.641, 11.137], [0.925, 1.414, 11.142], [5.2, 7.626, 11.142], [2.342, 3.161, 11.367], [6.617, 9.373, 11.367], [6.692, 4.66, 11.601], [4.867, 10.872, 11.601], [4.427, 4.358, 12.377], [2.602, 10.57, 12.377], [5.321, 0.684, 12.435], [3.496, 6.896, 12.435], [3.055, 0.414, 13.272], [1.23, 6.627, 13.272], [1.301, 1.801, 13.391], [5.576, 8.013, 13.391], [2.838, 3.311, 13.815], [7.113, 9.523, 13.815], [5.209, 2.55, 13.848], [3.384, 8.762, 13.848], [6.65, 4.321, 13.87], [4.825, 10.534, 13.87], [4.942, 5.944, 14.062], [3.117, 12.156, 14.062], [2.761, 5.459, 14.228], [7.036, 11.671, 14.228], [2.117, 4.145, 16.134], [5.108, 4.193, 16.03], [4.943, 8.357, 15.934], [4.812, 12.441, 15.929], [1.899, 8.29, 15.889], [7.862, 12.534, 16.217], [0.669, 2.144, 15.934], [3.724, 2.078, 15.889], [3.587, 6.322, 16.217], [3.282, 10.405, 16.03], [6.638, 6.229, 15.929], [6.392, 10.358, 16.134], [2.204, 2.096, 18.095], [5.242, 2.141, 18.118], [5.072, 6.271, 18.122], [4.836, 10.398, 18.102], [1.991, 6.273, 18.122], [7.9, 10.381, 18.131], [6.661, 4.186, 18.102], [3.625, 4.168, 18.131], [3.417, 8.353, 18.118], [3.246, 12.483, 18.122], [6.479, 8.309, 18.095], [6.266, 12.485, 18.122], [2.096, 4.189, 20.197], [5.146, 4.189, 20.197], [4.946, 8.33, 20.197], [4.746, 12.472, 20.197], [1.896, 8.33, 20.197], [7.796, 12.472, 20.197], [0.671, 2.118, 20.197], [3.721, 2.118, 20.197], [3.521, 6.26, 20.197], [3.321, 10.401, 20.197], [6.571, 6.26, 20.197], [6.371, 10.401, 20.197], [2.196, 2.118, 22.279], [5.246, 2.118, 22.279], [5.046, 6.26, 22.279], [4.846, 10.401, 22.279], [1.996, 6.26, 22.279], [7.896, 10.401, 22.279], [6.671, 4.189, 22.279], [3.621, 4.189, 22.279], [3.421, 8.33, 22.279], [3.22, 12.472, 22.279], [6.471, 8.33, 22.279], [6.27, 12.472, 22.279]]}, "notes_on_the_results": {"warnings": ["By PET-MAD's energies of known phases, these two would react, by 0.15 eV an atom. This is their contact before any new phase has grown."]}, "run_times": ["search of a film's placings with PET-MAD (112 atoms): 90 s on 16 vCPUs (AMD EPYC).", "r²SCAN+rVV10 relaxation of a slab in our DFT code (112 atoms): 1,042 s on 60 vCPUs (Intel Xeon).", "r²SCAN+rVV10 relaxation of a slab in our DFT code, 5 runs (48 to 64 atoms): 53 to 243 s each on 16 vCPUs (AMD EPYC, Intel Xeon)."]}